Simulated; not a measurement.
{"formula": "CaAl2O4", "space_group": "P2_1/m", "property": "point defect", "of": {"defect": "interstitial Ca"}, "method": {"name": "r²SCAN supercell at one k-point, searched from several starting structures in PBEsol, relaxed in VASP, given its energies by single points in our DFT code, corrected for its size, and set against HSE06's band edges", "program": "VASP 6.6.1 for the supercells' structures, with our DFT code for their energies, our DFT code for the band edges and the permittivity, and pydefect 0.10.1 for the correction", "known_error": "This sort of defect wasn't checked systematically, but donors' levels deeper than 0.1 eV were 0.4 eV from measured ones on average, and anion vacancies' 0.6 eV; formation energies were 0.5 eV off for Schottky and Frenkel pairs, nearly all in halides, and a like calculation of neutral oxygen vacancies was 0.8 eV off. All those tests but the oxygen vacancies' had VASP's energies for the supercells, and not our DFT code's. The cells weren't relaxed again in our DFT code, which would usually change the energies only slightly. A capture's relaxation and emission peak are more sensitive to that."}, "notes": ["Charges from +2 to 0 were calculated, in a supercell of 112 atoms whose images lie 11.0 Å apart. There, at one mean-value k-point, away from Γ, VASP relaxed six defect structures with PBEsol, and then, with r²SCAN, the best at each charge that the defect held. A relaxation stops, often at its first step in the second functional, once it is predicted to gain under 4 meV more in the first or 8 meV in the second, and that gain is counted. One that runs out of steps may have up to 50 meV left. The size correction (after Kumagai and Oba) uses a static permittivity of 8.9 to 10.4 by axis.", "Only its likeliest places were calculated, so a lower one may have been missed. Only the nearest neighbours are listed, so longer bonds may be left out. HSE06 often makes so wide a gap too narrow, by a few tenths of an eV or, in the widest, by over 2 eV, so levels may lie further from one edge or both than is given, and one just inside the true gap may be missed. The edges' error also passes into the formation energies of charged states, and of those with a shallow or localised carrier.", "The remaining notes are on the crystal's structure and ground state.", "The gap in r²SCAN is typically 20 to 30% too narrow, by our tests."], "caution": "Some of these results are doubtful; see the notes after them.", "structure": {"cell": {"a": 5.559, "b": 3.762, "c": 7.052, "beta": 101.4}, "sites": [["Ca", "2e", 0.2312, 0.25, 0.4282], ["Al", "2e", 0.3464, 0.25, 0.8712], ["Al", "2e", 0.8442, 0.25, 0.8877], ["O", "2e", 0.0424, 0.25, 0.6969], ["O", "2e", 0.1433, 0.25, 0.0746], ["O", "2e", 0.5568, 0.25, 0.6934], ["O", "2e", 0.6421, 0.25, 0.0715]], "relaxed_in": "r²SCAN", "starting_structure": "a calculated one from the Materials Project"}, "values": {"host_band_gap_eV": 6.88, "stable_charges": [2, 1, 0], "further_charges_may_be_stable": true, "transition_levels": [{"charges": "+2/+1", "above_valence_band_eV": 5.26, "below_conduction_band_eV": 1.62, "kind": "electron localised at the defect"}, {"charges": "+1/0", "above_valence_band_eV": null, "below_conduction_band_eV": null}], "formation_energy_with_fermi_level_at_valence_band_top_eV": {"+2": -4.9, "+1": 0.36, "0": null}, "formation_energy_with_fermi_level_in_mid_gap_eV": 1.99, "growth_for_these_energies": {"favours_the_defect": "most", "chemical_potentials_from_elements_at_0_K_eV": {"Ca": -0.94}, "in_equilibrium_with": ["solid Ca₅Al₆O₁₄ from the Materials Project", "solid CaAl₂ from the Materials Project"]}, "opposite_growth": {"chemical_potentials_from_elements_at_0_K_eV": {"Ca": -5.64}, "in_equilibrium_with": ["O₂ gas at 1000 K and 1 bar", "solid Al₂O₃ from the Materials Project"], "adds_to_formation_energy_eV": 4.7}, "unpaired_electrons": {"+2": 0, "+1": 1}, "capture_of_a_carrier": {"charge_before": 1, "captures": "hole", "zero_phonon_line_eV": 5.26, "relaxation_energy_eV": 0.78, "mean_phonon_energy_meV": 75, "huang_rhys_factor": 10.4, "classical_barrier_to_nonradiative_capture_eV": 6.42, "emission_peak_if_radiative_eV": 4.48, "emission_width_at_300_K_eV": 0.6}}, "ground_state": {"method": "r²SCAN", "program": "our DFT code", "energy_above_hull_meV_per_atom": 0, "magnetic_order": "none"}, "notes_on_the_results": {"notes": ["Aligned by the mean electrostatic potential, HSE06's valence-band top lies 0.81 eV below r²SCAN's, and its conduction-band bottom 0.36 eV above r²SCAN's, whose gap is 5.71 eV with the supercell's settings. Unless it is said below, a deep level stays put while those edges move, so its depth changes by that edge's shift.", "The formation energies and levels are from single points in our DFT code with r²SCAN, at the same k-point, on the structures that VASP relaxed: the perfect cell's and the defect's at charges of +2, +1 and 0, and also as the trapped electron distorts it. The elements' energies are our DFT code's too, as the chemical potentials are. The structures, the spins, the orbitals that decide which states count, the band masses and the relaxation that follows a capture are VASP's. So are r²SCAN's own gap and band edges above, and the energy by which the perfect crystal traps a carrier, which therefore compares only roughly with the energies here.", "At the level (+2/+1) the electron is localised on a single Ca (one with 7 O neighbours). Its energy is taken from the orbital that it fills, in the distorted cell with that orbital empty, since r²SCAN would spread it out, and moves with the conduction-band bottom from r²SCAN to HSE06. The level (+1/0) isn't given: a further electron may well be held like the one before it, but this method can't show how deeply. It isn't known whether the defect can turn negative.", "At a charge of +2, it has 7 O at 2.20 to 2.44 Å and 2 Ca at 2.61 Å. At a charge of +1 the defect has the localised electron. 60% of its orbital is on one Ca, with 33% in all on four more Ca nearby. The first Ca's 7 bonds to O, of 2.20 to 2.44 Å, lengthen by between 0.02 and 0.07 Å.", "At a charge of 0 it or the atoms near it can rearrange, but the best such structure that was found misses being stable by 0.07 eV where it comes nearest: it has 5 O at 2.17 to 2.54 Å, and one Ca atom has moved 1.4 Å away from it.", "From its element at 0 K, whatever else that would form, it costs 0.94 eV less.", "At a charge of +1 the defect can capture a hole from the valence-band top, which frees 5.26 eV. The atoms then move, by 1.1 amu^½ Å in mass-weighted distance, and give 0.78 eV to phonons, so the emission peaks at 4.48 eV. Of that relaxation, 0.38 eV is the correction for the cell's size, mostly for the ions' polarisation beyond it. The motion and its forces are only those within the cell. By the forces that set off that motion, the phonons' mean energy is 75 meV, and so the Huang–Rhys factor is 10. That makes the band 0.57 eV wide at half its height in the cold, and 0.60 eV at 300 K. The two states' parabolas cross 6.4 eV up, which is the classical barrier to capture without light. Any error in HSE06's gap passes into these energies. Stiff modes rule the phonons' mean energy, so the Huang–Rhys factor is a lower bound. The hole is taken from its band's edge, though by this method it first traps itself in this crystal, by 0.69 eV, which would lower the zero-phonon line by as much. In our tests in GaN, this method's emission peaks were 0.15 to 0.9 eV too low.", "These further numbers aren't settled. By r²SCAN's own states, at +2, +1 and 0, without the trapped one, (+1/0) lies 0.50 eV below the conduction-band bottom.", "By this method an electron also traps itself in the perfect crystal, by 0.47 eV, so no more than the rest of its depth binds it to the defect.", "These numbers aren't settled, and are only for information. With the Fermi level at the valence-band top, the formation energy came out at 7.17 eV or less at a charge of 0. A bound isn't a run's energy, but that of the next charge with a weakly bound carrier added.", "O₂ is taken as no richer than at 1000 K and 1 bar, and all else is at 0 K. With the Fermi level less than 2.45 eV above the valence-band top its energy is below zero, so it would form until it had pushed the Fermi level back."]}, "run_times": {"this_property": ["Our DFT code, r²SCAN single point, 6 runs: from 4 s (14 atoms, 60 k-points) to 79 s (112 atoms, 1 k-point) on 4 vCPUs, summing to 3.9 min.", "Our DFT code, HSE06 single point with band energies (14 atoms, 36 k-points, bands at 4 k-points): 27 s on 16 vCPUs (AMD EPYC).", "Our DFT code, r²SCAN single point with band energies, 2 runs (14 atoms, 128 k-points): 10 s (bands at 4 k-points) and 12 s (bands at 18 k-points) on 4 vCPUs.", "Our DFT code, r²SCAN DFPT Γ-point phonons, permittivity and Born charges with their ground state (14 atoms, 60 k-points, further k-points of its own for the field's response): 17 s on 16 vCPUs (AMD EPYC).", "pydefect, finite-size charge corrections, 13 runs: 2 to 4 s each on 4 vCPUs, summing to 34 s.", "Its runs, timed or not, include those on the perfect crystal, and any on an element, but not those behind its hull of competing phases."]}}